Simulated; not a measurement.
{"formula": "La5O2NS4", "space_group": "C2/m", "property": "point defect", "of": {"defect": "O vacancy", "site": ["O", "4i", 0.4966, 0, 0.0857]}, "method": {"name": "DD-RSH-CAM supercell at one k-point, with the atoms held where r²SCAN left them after a search in PBEsol, and corrected for its size", "program": "VASP 6.6.1, with our DFT code for the band gap and the permittivities, and pydefect 0.10.1 for the correction", "known_error": "Seven anion vacancies' levels were 0.2 eV from measured ones on average."}, "notes": ["In our tests on nine oxides of Zn, Cd or main-group metals, DD-RSH-CAM's gap was always wider than the measured one, by 0.7 eV on average. So this gap may be too wide, and levels may lie nearer one edge or both than is given.", "The remaining notes are on the crystal's structure and ground state.", "The gap in r²SCAN is typically 20 to 30% too narrow, by our tests."], "caution": "Some of these results are doubtful; see the notes after them.", "values": {"host_band_gap_eV": 2.66, "stable_charges": [2, 1, 0], "further_charges_may_be_stable": true, "transition_levels": [{"charges": "+2/+1", "above_valence_band_eV": 1.63, "below_conduction_band_eV": 1.03}, {"charges": "+1/0", "above_valence_band_eV": 2.42, "below_conduction_band_eV": 0.24}]}, "structure": {"cell": {"a": 15.784, "b": 4.097, "c": 16.79, "beta": 101.04}, "sites": [["La", "4i", 0.0165, 0, 0.1673], ["La", "4i", 0.0778, 0, 0.5933], ["La", "4i", 0.2667, 0, 0.2064], ["La", "4i", 0.3592, 0, 0.5859], ["La", "4i", 0.3756, 0, 0.9755], ["O", "4i", 0.1379, 0, 0.0964], ["O", "4i", 0.4966, 0, 0.0857], ["N", "4i", 0.0728, 0, 0.4504], ["S", "4i", 0.1785, 0, 0.9005], ["S", "4i", 0.2869, 0, 0.4058], ["S", "4i", 0.3424, 0, 0.7567], ["S", "4i", 0.453, 0, 0.2836]], "relaxed_in": "r²SCAN", "starting_structure": "a calculated one from the Materials Project"}, "ground_state": {"method": "r²SCAN", "program": "our DFT code", "energy_above_hull_meV_per_atom": 3, "magnetic_order": "none"}, "notes_on_the_results": {"notes": ["Charges from +2 to 0 were calculated, in a supercell of 72 atoms whose images lie 10.0 Å apart. There, at one mean-value k-point, away from Γ, VASP relaxed six defect structures with PBEsol, and then, with r²SCAN, the best at each charge that the defect held. A relaxation stops, often at its first step in the second functional, once it is predicted to gain under 4 meV more in the first or 8 meV in the second, and that gain is counted. One that runs out of steps may have up to 50 meV left. The size correction (after Kumagai and Oba) uses a static permittivity of 19 to 21 by axis. Of two sites it is on the one that is lowest at a charge of +2, by 0.01 eV in PBEsol. Its other charges were started only there, and on another site its levels may differ.", "VASP then ran DD-RSH-CAM on three of the defect's structures and on the perfect cell, with the atoms held. Those are the states that were stable in r²SCAN or might become so, and the hybrid hasn't tested any other charge. The valence-band top is the perfect cell's highest level, moved by r²SCAN's step from its k-point to the true top, and the gap of 2.7 eV is DD-RSH-CAM's by our DFT code. DD-RSH-CAM's share of exact exchange falls from 100% at short range to 17% at long range, which is the inverse of the crystal's electronic permittivity, and is half way between at 0.4 Å.", "As the Fermi level rises through the gap, the defect's charge goes from +2 to +1, then 0. (+2/+1) lies 1.63 eV above the valence-band top and 1.03 eV below the conduction-band bottom. (+1/0) lies 2.42 eV above the valence-band top and 0.24 eV below the conduction-band bottom. No negative state was found to be stable in the gap.", "Counting from the valence-band top, the study from r²SCAN's energies, in HSE06's gap of 2.3 eV, has (+2/+1) at 1.33 eV; (+1/0) at 2.14 eV. That puts (+2/+1) 0.95 eV and (+1/0) 0.14 eV below HSE06's conduction-band bottom.", "At a charge of +2, its 4 nearest La (at first 2.39 to 2.45 Å away) move about 0.25 Å outwards, and its nearest O (at first 2.90 Å away) moves about 0.35 Å inwards. At a charge of +1, with one unpaired electron and 81% of the atoms' spin on four La, its 4 nearest La (at first 2.39 to 2.45 Å away) move about 0.15 Å outwards, and its nearest O (at first 2.90 Å away) moves about 0.15 Å inwards. At a charge of 0, its 4 nearest La (at first 2.39 to 2.45 Å away) move about 0.15 Å outwards, and its nearest O (at first 2.90 Å away) moves about 0.1 Å inwards.", "Much of the conduction-band bottom lies on La, whose 4f levels r²SCAN misplaces, so the defect's levels are less sure than usual. No run was made at a negative charge, since the search stops where PBEsol shows no level of the defect's own for more electrons, so such a state isn't ruled out."]}, "run_times": {"this_property": ["Our DFT code, r²SCAN DFPT permittivity and Born charges with their ground state (24 atoms, 40 k-points, 160-point k-mesh for the field's response in a reduced basis): 15 min on 16 vCPUs (Intel Xeon).", "Our DFT code, RPA@r²SCAN dielectric matrix at one q-point with its ground state (24 atoms, 3 k-points, 2,223 empty bands, 100 eV screening cutoff): 2.1 min on 16 vCPUs (AMD EPYC).", "Our DFT code, DD-RSH-CAM single point (24 atoms, 24 k-points): 3.4 min on 32 vCPUs (AMD EPYC).", "Our DFT code, DD-RSH-CAM's screened stand-in single point with band energies (24 atoms, 24 k-points, bands at 3 k-points): 4.9 min on 32 vCPUs (AMD EPYC).", "Our DFT code, r²SCAN single point (24 atoms, 24 k-points): 19 s on 4 vCPUs (Intel Xeon).", "Our DFT code, HSE06 single point with band energies (24 atoms, 24 k-points, bands at 3 k-points): 4.4 min on 32 vCPUs (Intel Xeon).", "Our DFT code, r²SCAN single point with band energies (24 atoms, 40 k-points, bands at 4 k-points): 13 s on 16 vCPUs (Intel Xeon).", "Our DFT code, r²SCAN DFPT Γ-point phonons, permittivity and Born charges with their ground state (24 atoms, 40 k-points, 160-point k-mesh for the field's response in a reduced basis): 66 min on 16 vCPUs (AMD EPYC).", "pydefect, finite-size charge corrections, 8 runs: 1 to 3 s each on 4 vCPUs (AMD EPYC), summing to 15 s.", "Its runs, timed or not, include those on the perfect crystal, and the semilocal search for the defect's structures."]}}